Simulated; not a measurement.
{"formula": "FeSi2", "space_group": "P4/mmm", "property": "relaxed structure and formation energy", "method": {"name": "r²SCAN", "program": "dft", "known_error": "On magnetic metals in our tests, it missed measured formation enthalpies by 0.08 eV per atom and volumes by 2% on average. Its competing phases and elements may have used one too. Put on one zero, their energies agreed within 0.13 meV per atom in nine of ten, but about one magnetic run in fifty ended in another state."}, "notes": ["A learned potential took the relaxation's first steps, and DFT finished it. No distortion of lower symmetry was looked for, except any that an order of spins or orbitals brings, so the crystal may be unstable against one.", "The hull is built from a list of measured and predicted phases of these elements, in the same method. Most of those were relaxed by a learned potential and then loosely by DFT, which in a few left the potential's cell as it was.", "In our tests the cohesive energies of 22 transition metals missed by 0.4 eV per atom on average, and a compound carries its elements' errors in proportion.", "The states at the Fermi level are averaged over about 0.1 eV.", "The formation energy is relative to ferromagnetic bcc Fe and diamond Si.", "A real form can lie above another if it is made at high pressure or temperature. DFT can also misrank two forms, as r²SCAN puts rutile above anatase, and hcp Co above bcc.", "r²SCAN puts the magnetic metals Cr, Fe and Co too low in energy beside many of their compounds, so one that has been made can seem unstable, most of all where that element is among its competing phases. In our tests, the formation energies of CoSb, Co₂P, Zr₂Co, HfCo₂, FeGe, FeSi and Cr₃Si lay about 0.1 to 0.2 eV per atom above measured ones, but those of Pt's alloys with Cr or Fe (CrPt₃, FePt, FePt₃ and Fe₃Pt) lay about as far below."], "caution": "Some of these results are doubtful; see the notes after them.", "values": {"formation_energy_eV_per_atom": -0.213, "energy_above_hull_meV_per_atom": 71, "cohesive_energy_eV_per_atom": 4.88, "band_gap_eV": 0.0, "states_at_fermi_level_per_eV_per_atom": 0.3, "unenhanced_sommerfeld_coefficient_mJ_per_K2_per_mol_of_atoms": 0.71, "density_g_per_cm3": 5.06, "volume_Å3_per_atom": 12.25, "magnetic_order": "ferromagnetic", "kind_of_order_is_decided_in_this_method": false, "net_moment_μB_per_formula_unit": 0.15, "dimensions_of_bonding": 3, "is_polar": false, "nearest_neighbours_Å": {"Si–Si": 2.34, "Fe–Si": 2.35}, "neighbours": {"Fe": "8 Si at 2.35 Å and 4 Fe at 2.68 Å [distorted cuboctahedron]", "Si": "6 Si (1 at 2.34, 4 at 2.68 and 1 at 2.76 Å) and 4 Fe at 2.35 Å"}, "lowest_mixture_of_other_formulas": [{"formula": "FeSi", "space_group": "P2_13", "share_of_atoms": 0.667, "formation_energy_eV_per_atom": -0.276, "structure_is_from": "the Materials Project"}, {"formula": "Si", "share_of_atoms": 0.333}], "energy_above_that_mixture_meV_per_atom": -29}, "measured": ["Measured on FeSi2 (β, Cmce): band gap 0.85 eV (direct, approximate).", "Measured on FeSi2 (β, Cmce): band gap 0.86 eV (77 K, indirect, optical measurements).", "Measured on FeSi2 (beta (orthorhombic), Cmce): band gap 0.81 eV (single crystal, 4 K, optical transmission).", "Measured: density 5.05 g/cm³ (ferdisilicite, tetragonal, X-ray density).", "Measured: density 4.75 g/cm³ (tetragonal).", "Measured: formation enthalpy -77.8 kJ/mol (tetragonal).", "Measured: formation enthalpy -77.8 kJ/mol, or -0.269 eV/atom (tetragonal).", "Measured: volume 12.47 Å³/atom (diffraction).", "Measured: volume 12.88 Å³/atom (diffraction)."], "structure": {"cell": {"a": 2.684, "c": 5.102}, "sites": [["Fe", "1a", 0, 0, 0], ["Si", "2h", 0.5, 0.5, 0.2708]], "relaxed_in": "r²SCAN", "before_relaxation": {"source": "a calculated one from the Materials Project", "space_group": "P4/mmm", "cell": {"a": 2.679, "c": 5.105}, "sites": [["Fe", "1a", 0, 0, 0], ["Si", "2h", 0.5, 0.5, 0.2714]]}}, "notes_on_the_results": {"notes": ["Another state ties with parallel spins, which are shown by convention.", "The crystal lies 71 meV per atom above another structure of this formula, a measured one (COD 2106045) in space group Cmce. That structure has a formation energy of −0.284 eV per atom and 12.2 Å³ per atom, and is listed with 24 atoms in its primitive cell. On its own mesh of k-points, that structure's gap is 0.9 eV in r²SCAN (a full calculation, which looks between those k-points, may find it up to 1 eV narrower, or closed).", "The relaxed crystal is itself among the listed phases, one from the Materials Project, and the Materials Project or the COD lists a sample in its space group.", "The magnetic order is undecided, since the lowest states are too close to rank with confidence. DFT often gives a metal weak moments that the real one lacks, so this one's may not be real."]}, "run_times": {"relaxation_and_ground_state": ["r²SCAN single point, 15 runs: from 5 s (3 atoms, 216 k-points, spin-polarised) to 16 s (12 atoms, 288 k-points, spin-polarised, light settings) on 4 vCPUs (AMD EPYC), summing to 1.9 min.", "r²SCAN single point, 2 runs (spin-polarised): 8 s (6 atoms, 3,200 k-points) and 20 s (12 atoms, 1,600 k-points) on 16 vCPUs (AMD EPYC).", "r²SCAN relaxation, 4 runs (3 atoms, 6 steps): from 8 s (980 k-points) to 15 s (968 k-points, spin-polarised) on 4 vCPUs (AMD EPYC), summing to 44 s.", "r²SCAN relaxation, 8 runs: from 8 s (6 atoms, 448 k-points, spin-polarised, 9 steps) to 33 s (12 atoms, 1,600 k-points, spin-polarised, 5 steps) on 16 vCPUs (AMD EPYC), summing to 1.8 min.", "r²SCAN single point with band energies (3 atoms, 6,400 k-points, bands at 468 k-points, spin-polarised): 10 s on 16 vCPUs (AMD EPYC).", "Together these used 49 vCPU-minutes."]}}